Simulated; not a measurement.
{"formula": "C20H18OS", "space_group": "P2_1", "property": "effective masses", "method": {"name": "r²SCAN+rVV10 without spin–orbit coupling or phonons, as the bare bands' conductivity masses, averaged over each edge's carriers at 300 K", "program": "The DFT code and BoltzTraP2 26.3.1"}, "notes": ["A carrier's mass is the harmonic mean over directions.", "The distance to the next band is the least at one k-point, among the states within 0.1 eV of the edge.", "A density-of-states mass gives the effective density of states at 300 K, and can lie under the conductivity mass where a band isn't parabolic.", "Coordinates of k are in the reciprocal axes of the conventional cell.", "The remaining notes are on the crystal's structure and ground state.", "In a crystal of molecules, the gap in r²SCAN+rVV10 was typically 35 to 45% narrower than by G₀W₀ in our tests."], "structure": {"cell": {"a": 9.086, "b": 9.273, "c": 9.687, "beta": 116.32}, "sites": [["C", "2a", 0.0305, 0, 0.0957], ["C", "2a", 0.0368, 0.6233, 0.7119], ["C", "2a", 0.0616, 0.5981, 0.8684], ["C", "2a", 0.0674, 0.6962, 0.498], ["C", "2a", 0.1119, 0.1533, 0.5635], ["C", "2a", 0.132, 0.1077, 0.4195], ["C", "2a", 0.1498, 0.6703, 0.665], ["C", "2a", 0.1639, 0.6332, 0.1328], ["C", "2a", 0.1744, 0.6738, 1.0023], ["C", "2a", 0.2116, 0.3556, 0.4776], ["C", "2a", 0.2297, 0.283, 0.6269], ["C", "2a", 0.2567, 0.2194, 0.4143], ["C", "2a", 0.3263, 0.6918, 0.759], ["C", "2a", 0.3368, 0.2366, 0.0585], ["C", "2a", 0.4071, 0.2267, 0.6926], ["C", "2a", 0.4028, 0.8172, 0.743], ["C", "2a", 0.4111, 0.11, 0.0441], ["C", "2a", 0.4221, 0.5882, 0.8665], ["C", "2a", 0.4255, 0.1821, 0.546], ["C", "2a", 0.4308, 0.34, 0.1652], ["H", "2a", 0.0876, 0.3948, 0.4054], ["H", "2a", 0.1214, 0.9261, 0.173], ["H", "2a", 0.1394, 0.0694, 0.651], ["H", "2a", 0.1766, -0.0026, 0.4239], ["H", "2a", 0.2018, 0.3486, 0.7057], ["H", "2a", 0.2293, 0.6738, 0.2487], ["H", "2a", 0.2064, 0.2541, 0.9881], ["H", "2a", 0.258, 0.7558, 1.0001], ["H", "2a", 0.2554, 0.2282, 0.3017], ["H", "2a", 0.2985, 0.4441, 0.4984], ["H", "2a", 0.3306, 0.8973, 0.6588], ["H", "2a", 0.3392, 0.0282, 0.9617], ["H", "2a", 0.3741, 0.4388, 0.1774], ["H", "2a", 0.3653, 0.4904, 0.8811], ["H", "2a", 0.4296, 0.1382, 0.7737], ["H", "2a", 0.4553, 0.0678, 0.5454], ["H", "2a", 0.4925, 0.3135, 0.7545], ["H", "2a", 0.4782, 0.7439, 0.4659], ["O", "2a", 0.1299, 0.7459, 0.4193], ["S", "2a", 0.0211, 0.4991, 0.096]], "relaxed_in": "r²SCAN+rVV10", "starting_structure": "a measured one from the Crystallography Open Database"}, "values": {"electron_mass_mₑ": 3.9, "electron_masses_by_direction_mₑ": {"at 2° from c": 2.2, "at 2° from the normal to the bc plane": 5.8, "along b": 6.8}, "electron_density_of_states_mass_mₑ": 3.6, "effective_density_of_conduction_states_at_300_K_per_cm3": 1.7e+20, "conduction_bottom_at": "zone-boundary point k = (0.5, 0, −0.5)", "distance_to_the_next_conduction_band_eV": 0.0, "hole_mass_mₑ": 8.8, "hole_masses_by_direction_mₑ": {"at 12° from c": 7.1, "along b": 7.7, "at 12° from the normal to the bc plane": 15}, "hole_density_of_states_mass_mₑ": 6.3, "effective_density_of_valence_states_at_300_K_per_cm3": 4e+20, "valence_top_at": "zone-boundary point k = (0, 0, 0.5)", "distance_to_the_next_valence_band_eV": 0.0}, "ground_state": {"method": "r²SCAN+rVV10", "program": "dft", "energy_above_hull_meV_per_atom": 160, "magnetic_order": "none"}, "notes_on_the_results": {"on_the_method": {"known_error": "We have no test on crystals of molecules or on bands as narrow as its electrons' and holes', whose masses depend strongly on the functional, and whose real carriers often hop as small polarons."}}, "run_times": {"this_property": ["r²SCAN+rVV10 single point with band energies, 5 runs (80 atoms, 16 k-points): from 22 s (bands at 26 k-points) to 4.2 min (bands at 320 k-points) on 16 vCPUs, summing to 9.6 min.", "BoltzTraP2, band interpolation and Boltzmann transport (80 atoms, 7 bands, 208 irreducible k-points): 3 s on 4 vCPUs (AMD EPYC).", "Together these used 2.5 vCPU-hours."]}}